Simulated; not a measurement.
{"formula": "IrTeSe2", "space_group": "P1", "property": "electric field gradients and quadrupole couplings", "method": {"name": "r²SCAN", "program": "dft", "known_error": "These runs use's own PAW data, which differ from the ground state's."}, "notes": ["The gradients are for atoms at rest. Vzz is the tensor's principal value of largest size. A coupling is the size of eQVzz/h, for the isotope's tabulated quadrupole moment Q (Stone, IAEA, INDC(NDS)-0833, 2021). A site's number counts its element's sites in the structure's order.", "Spin–orbit coupling is left out, which can move the gradients at and beside Ir and Te. In our tests it moved some heavy elements' by next to nothing, and Bi's in Bi₂Se₃ by over half."], "caution": "The crystal's structure or ground state is in some doubt; see the notes after the results.", "structure": {"cell": {"a": 5.146, "b": 6.098, "c": 6.899, "alpha": 64.54, "beta": 88.78, "gamma": 86.93}, "sites": [["Ir", "1a", 0, 0, 0], ["Ir", "1a", 0.0046, 0.697, 0.6147], ["Te", "1a", 0.209, 0.3821, 0.9899], ["Te", "1a", 0.3125, 0.7039, 0.3072], ["Se", "1a", 0.1864, 0.0512, 0.6414], ["Se", "1a", 0.7151, 0.9758, 0.3075], ["Se", "1a", 0.7959, 0.6522, 0.9706], ["Se", "1a", 0.815, 0.3167, 0.6372]], "relaxed_in": "r²SCAN", "starting_structure": "a calculated one from the Alexandria database"}, "values": {"sites": {"Ir1": {"Vzz_1e21_V_per_m2": -6.66, "asymmetry": 0.72, "Vzz_axis": "along b", "isotope": "191Ir", "quadrupole_coupling_size_MHz": 131, "highest_NQR_line_MHz": 71.2}, "Ir2": {"Vzz_1e21_V_per_m2": 6.41, "asymmetry": 0.45, "Vzz_axis": "at 29° to its shortest bond (to Se)", "isotope": "191Ir", "quadrupole_coupling_size_MHz": 126, "highest_NQR_line_MHz": 65.3}, "Te1": {"Vzz_1e21_V_per_m2": 51.0, "asymmetry": 0.4}, "Te2": {"Vzz_1e21_V_per_m2": 50.5, "asymmetry": 0.46}, "Se1": {"Vzz_1e21_V_per_m2": 34.3, "asymmetry": 0.47}, "Se2": {"Vzz_1e21_V_per_m2": 26.8, "asymmetry": 0.72}, "Se3": {"Vzz_1e21_V_per_m2": 25.4, "asymmetry": 0.43}, "Se4": {"Vzz_1e21_V_per_m2": 34.1, "asymmetry": 0.35}}}, "ground_state": {"method": "r²SCAN", "program": "dft", "energy_above_hull_meV_per_atom": 90, "magnetic_order": "none"}, "notes_on_the_results": {"notes": ["By Löwdin's projections in the DFT code, Ir1's d orbitals hold 8.01 electrons, and dxy + dx²−y² − (dxz + dyz)/2 − dz² is +0.03, with z along the axis of Vzz; Ir2's d orbitals hold 8.00 electrons, and dxy + dx²−y² − (dxz + dyz)/2 − dz² is +0.07, with z along the axis of Vzz. These counts move charge from anions to cations, so they compare only between sites with like neighbours, and to about 0.03 electron. A positive imbalance makes Vzz more positive, but uneven p orbitals, which aren't counted, often outweigh it.", "The gradient at Ir1 and Ir2 is less sure than the known error says.", "At Te1, Te2, Se1, Se2, Se3 and Se4, a coarser mesh of k-points may change the gradient by up to a quarter, or by 0.04 × 10²¹ V/m² where it is small.", "The remaining notes are on the crystal's structure and ground state.", "The ground state's bands, in r²SCAN, touch or overlap only slightly, and that functional can close a real gap."]}, "run_times": {"this_property": ["r²SCAN single point with electric field gradients (8 atoms, 2,080 k-points): 5.0 min on 16 vCPUs (Intel Xeon).", "r²SCAN single point with electric field gradients on a coarser k-mesh as a check (8 atoms, 1,008 k-points): 5.2 min on 16 vCPUs (Intel Xeon).", "r²SCAN single point (8 atoms, 480 k-points): 41 s on 16 vCPUs (AMD EPYC).", "Together these used 2.9 vCPU-hours."]}}